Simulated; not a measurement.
{"formula": "ScAl7N8", "space_group": "Cm", "property": "a dopant's or impurity's charge states, levels and formation energy", "of": {"defect": "P on Al's site", "site": ["Al", "2a", 0.5068, 0, 0.0055]}, "series": ["Guests on Al's site in ScAl7N8 (Cm)", "P on Al's site in different crystals"], "results": {"r²SCAN": {"method": {"name": "r²SCAN supercell at one k-point, searched from several starting structures in PBEsol, corrected for its size, and set against HSE06's band edges, with the energies of the states that are stable or nearly so from a larger supercell of 128 atoms", "program": "VASP 6.6.1 for the supercells and the alignment of the band edges, and our DFT code for the host's permittivities, gap in HSE06 and competing phases, with our own scripts for the search, the relaxations and the size correction", "known_error": "As it's run here, against 16 measured levels of s and p elements on a site (12 in Si or Ge), this method was 0.09 eV off on average, or 7% of the gap (34% at worst), where guessing mid-gap is 31% off. That passed our mark. It gave no value for 2 more. The tests of the method as it's run here weren't blind: the calculation, and our rules for which values count, were refined after results on those cases had been seen, though nothing was fitted to them. Formation energies were checked only for 8 interstitial 3d metals in Si, and were 0.43 eV (16%) from measured ones on average, and mostly too low.", "formation_energies": "They are VASP's, all shifted by under 0.01 eV, which is our DFT code's difference from it on single points at a charge of +2, each with its own elements. That is because VASP's PAW files here are lighter. At a charge of −4 the shifted energy still lies about 0.11 eV above our DFT code's."}, "values": {"host_band_gap_in_HSE06_eV": 5.35, "stable_charges": [2, 0, -1, -2, -4], "further_charges_may_be_stable": true, "transition_levels": [{"charges": "+2/0", "above_valence_band_eV": 3.76, "below_conduction_band_eV": 1.58}, {"charges": "0/-1", "above_valence_band_eV": 4.34, "below_conduction_band_eV": 1.0}, {"charges": "-1/-2", "above_valence_band_eV": 4.54, "below_conduction_band_eV": 0.81}, {"charges": "-2/-4", "above_valence_band_eV": 5.23, "below_conduction_band_eV": 0.11}], "formation_energy_with_fermi_level_at_valence_band_top_eV": {"+2": -4.34, "+1": -0.07, "0": 3.19, "-1": 7.53, "-2": 12.07, "-3": 17.38, "-4": 22.53}, "formation_energy_with_fermi_level_in_mid_gap_eV": 1.01, "growth_for_these_energies": {"favours_the_defect": "most", "chemical_potentials_from_elements_at_0_K_eV": {"P": -0.12, "Al": -2.17}, "in_equilibrium_with": ["the phases into which the crystal would decompose, in its place", "solid Sc₂P₃N₇ (structure by analogy)", "solid AlN from the Materials Project", "solid ScP from the Materials Project", "solid ScN from the Materials Project"]}, "unpaired_electrons": {"+2": 0, "0": 0, "-1": 1, "-2": 0, "-4": 0}, "capture_of_a_carrier": {"charge_before": -1, "captures": "hole", "zero_phonon_line_eV": 4.34, "relaxation_energy_eV": 1.35, "mean_phonon_energy_meV": 52, "huang_rhys_factor": 25.8, "classical_barrier_to_nonradiative_capture_eV": 1.66, "emission_peak_if_radiative_eV": 2.99, "emission_width_at_300_K_eV": 0.71}}, "bader_charges": {"method": "Bader's partition of r²SCAN's density in our DFT code, on VASP's structures and spins, in units of e. They are usually much smaller than formal charges.", "by_the_cell's_charge": {"+2": {"guest": 3.45, "atom_that_it_replaces": 2.5, "nearest_neighbours": [{"element": "N", "count": 4, "mean_charge": -2.3, "in_the_perfect_crystal": -2.42}]}, "0": {"guest": 1.93, "atom_that_it_replaces": 2.5, "nearest_neighbours": [{"element": "N", "count": 3, "mean_charge": -2.25, "in_the_perfect_crystal": -2.39}]}, "−1": {"guest": 1.26, "atom_that_it_replaces": 2.5, "nearest_neighbours": [{"element": "N", "count": 2, "mean_charge": -2.26, "in_the_perfect_crystal": -2.34}]}, "−2": {"guest": 0.61, "atom_that_it_replaces": 2.5, "nearest_neighbours": [{"element": "N", "count": 2, "mean_charge": -2.23, "in_the_perfect_crystal": -2.34}]}, "−4": {"guest": -0.81, "atom_that_it_replaces": 2.5, "nearest_neighbours": [{"element": "N", "count": 1, "mean_charge": -2.2, "in_the_perfect_crystal": -2.34}]}}}, "second_code": {"method": "Our DFT code repeated the stable states in r²SCAN as single points on VASP's structures and spins, with its own PAW files and its own energies of the elements. It then searched each for a lower electronic state, with the spin free and the atoms held. The structures, the band edges, any change in a larger supercell and any hydrogen-like estimate are taken from the first calculation, so those aren't checked.", "levels_above_valence_band": {"(+2/0)": {"VASP_eV": 3.76, "dft_eV": 3.76, "difference_as_percent_of_the_gap": -0.1}, "(0/−1)": {"VASP_eV": 4.34, "dft_eV": 4.36, "difference_as_percent_of_the_gap": 0.4}, "(−1/−2)": {"VASP_eV": 4.54, "dft_eV": 4.5, "difference_as_percent_of_the_gap": -0.6}, "(−2/−4)": {"VASP_eV": 5.23, "dft_eV": 5.19, "difference_as_percent_of_the_gap": -0.9}}, "formation_energy_from_the_elements_in_mid_gap": {"VASP_eV": 3.05, "dft_eV": 3.05, "difference_as_percent": 0.0}, "search_by_charge": {"+2": "It found no state more than 0.05 eV lower.", "0": "It found no state more than 0.05 eV lower.", "−1": "It found no state more than 0.05 eV lower.", "−2": "It found no state more than 0.05 eV lower.", "−4": "It found no state more than 0.05 eV lower."}}, "g0w0": {"method": "Our DFT code ran G₀W₀ from r²SCAN, without spin–orbit coupling, on the host's own cell, with a k-mesh of 3×3×3, and on the defect's closed shells, with the supercell's 64 sites and one k-point. A closed shell's quasiparticle gives the level with the atoms held, and our own code corrects that for the cell's size, taking its charge as a point. VASP's energy of the relaxation that follows is added where an electron leaves, and subtracted where one arrives. A level that takes several electrons at once is the mean of its steps. These levels weren't converged in the cell's size or checked against measurements, and a d or f level can depend strongly on the functional from which G₀W₀ starts.", "host's_gap_eV": 5.98, "levels": {"(+2/0)": {"r²SCAN's_level_as_percent_of_HSE06's_gap": 70, "G₀W₀'s_level_above_its_valence_band_eV": 4.0, "as_percent_of_its_gap": 67, "steps": [{"from_charge": 2, "to_charge": 1, "G₀W₀'s_level_with_the_atoms_held_eV": 5.33, "r²SCAN's_relaxation_energy_eV": 0.8, "change_in_a_larger_supercell_eV": 0.12}, {"from_charge": 0, "to_charge": 1, "G₀W₀'s_level_with_the_atoms_held_eV": 2.4, "r²SCAN's_relaxation_energy_eV": 0.94, "change_in_a_larger_supercell_eV": 0.02}]}, "(0/−1)": {"r²SCAN's_level_as_percent_of_HSE06's_gap": 81, "G₀W₀'s_level_above_its_valence_band_eV": 4.8, "as_percent_of_its_gap": 80, "steps": [{"from_charge": 0, "to_charge": -1, "G₀W₀'s_level_with_the_atoms_held_eV": 6.16, "r²SCAN's_relaxation_energy_eV": 1.43, "change_in_a_larger_supercell_eV": 0.07}]}, "(−1/−2)": {"r²SCAN's_level_as_percent_of_HSE06's_gap": 85, "G₀W₀'s_level_above_its_valence_band_eV": 4.75, "as_percent_of_its_gap": 79, "steps": [{"from_charge": -2, "to_charge": -1, "G₀W₀'s_level_with_the_atoms_held_eV": 3.88, "r²SCAN's_relaxation_energy_eV": 0.77, "change_in_a_larger_supercell_eV": 0.1}]}, "(−2/−4)": {"r²SCAN's_level_as_percent_of_HSE06's_gap": 98, "G₀W₀'s_level_above_its_valence_band_eV": 5.63, "as_percent_of_its_gap": 94, "steps": [{"from_charge": -2, "to_charge": -3, "G₀W₀'s_level_with_the_atoms_held_eV": 6.95, "r²SCAN's_relaxation_energy_eV": 1.27, "change_in_a_larger_supercell_eV": 0.16}, {"from_charge": -4, "to_charge": -3, "G₀W₀'s_level_with_the_atoms_held_eV": 4.44, "r²SCAN's_relaxation_energy_eV": 1.14, "change_in_a_larger_supercell_eV": -0.15}]}}}}, "HSE06": {"method": {"name": "HSE06 supercell at one k-point, with the atoms relaxed from where r²SCAN left them after a search in PBEsol, and corrected for its size, with r²SCAN's changes of energy in a larger supercell of 128 atoms", "program": "Our DFT code, after the semilocal runs in VASP 6.6.1, with our own scripts for the search, the relaxations and the size correction", "known_error": "As it's run here, against 18 measured levels of s and p elements on a site (13 in Si or Ge), this method was 0.08 eV off on average, or 9% of the gap (36% at worst), and mostly too high, where guessing mid-gap is 32% off. That passed our mark. The tests of the method as it's run here weren't blind: the calculation, and our rules for which values count, were refined after results on those cases had been seen, though nothing was fitted to them."}, "values": {"host_band_gap_eV": 5.35, "stable_charges": [2, 0, -1, -2, -4], "transition_levels": [{"charges": "+2/0", "above_valence_band_eV": 3.73, "below_conduction_band_eV": 1.61}, {"charges": "0/-1", "above_valence_band_eV": 4.41, "below_conduction_band_eV": 0.94}, {"charges": "-1/-2", "above_valence_band_eV": 4.42, "below_conduction_band_eV": 0.93}, {"charges": "-2/-4", "above_valence_band_eV": 5.13, "below_conduction_band_eV": 0.21}], "capture_of_a_carrier": {"charge_before": -1, "captures": "hole", "zero_phonon_line_eV": 4.41, "relaxation_energy_eV": 1.54, "mean_phonon_energy_meV": 52, "huang_rhys_factor": 29.5, "classical_barrier_to_nonradiative_capture_eV": 1.34, "emission_peak_if_radiative_eV": 2.87, "emission_width_at_300_K_eV": 0.76}}}, "DD-RSH-CAM": {"method": {"name": "DD-RSH-CAM supercell at one k-point, with the atoms relaxed from where r²SCAN left them after a search in PBEsol, and corrected for its size, with r²SCAN's changes of energy in a larger supercell of 128 atoms", "program": "Our DFT code, after the semilocal runs in VASP 6.6.1, with our own scripts for the search, the relaxations and the size correction", "known_error": "As it's run here, against 16 measured levels of s and p elements on a site (13 in Si or Ge), this method was 0.10 eV off on average, or 10% of the gap (42% at worst), and mostly too high, where guessing mid-gap is 31% off. That passed our mark. It gave no value for 2 more. The tests of the method as it's run here weren't blind: the calculation, and our rules for which values count, were refined after results on those cases had been seen, though nothing was fitted to them."}, "values": {"host_band_gap_eV": 6.0, "stable_charges": [2, 0, -1, -2, -4], "transition_levels": [{"charges": "+2/0", "above_valence_band_eV": 4.28, "below_conduction_band_eV": 1.72}, {"charges": "0/-1", "above_valence_band_eV": 4.88, "below_conduction_band_eV": 1.12}, {"charges": "-1/-2", "above_valence_band_eV": 5.0, "below_conduction_band_eV": 1.0}, {"charges": "-2/-4", "above_valence_band_eV": 5.71, "below_conduction_band_eV": 0.3}], "capture_of_a_carrier": {"charge_before": -1, "captures": "hole", "zero_phonon_line_eV": 4.88, "relaxation_energy_eV": 1.57, "mean_phonon_energy_meV": 54, "huang_rhys_factor": 29.3, "classical_barrier_to_nonradiative_capture_eV": 1.74, "emission_peak_if_radiative_eV": 3.31, "emission_width_at_300_K_eV": 0.78}}}}, "agreement": "The functionals r²SCAN, HSE06 and DD-RSH-CAM agree that this defect can turn positive (a donor level) or negative (an acceptor level), and that it is stable at a charge of +2, 0, −1, −2 and −4. A level counts here however deep it is, and needn't dope the crystal. Further charges may be stable in r²SCAN. Of the levels that can be compared, (−2/−4) differs most: r²SCAN, HSE06 and DD-RSH-CAM put it 98%, 96% and 95% of the way up their gaps, and differ by 3% of the gap. These results aren't independent: the hybrids start from r²SCAN's structures and spins, or from each other's, and try no other charge, and r²SCAN takes HSE06's band edges.", "formation_energy_from_the_elements_in_mid_gap": {"about": "The guest comes from its element at 0 K, and any atom that it replaces returns to its own, so no compound limits their chemical potentials. The Fermi level is in the middle of HSE06's gap, and each method has its own lowest charge there. The elements have r²SCAN's structures and magnetic orders in each method, but for weak moments and moves worth under 0.05 eV, and any change that r²SCAN found in a larger supercell is added in each. Unless it's noted otherwise, the r²SCAN and rev-vdW-DF2 values are VASP's, shifted by our DFT code's difference from it on single points in r²SCAN. The HSE06 value comes from the same code and supercells as its levels, with no dispersion forces. The rev-vdW-DF2 value comes from single points in VASP on r²SCAN's structures and spins, at each charge within 0.5 eV of the lowest in r²SCAN. HSE06's and rev-vdW-DF2's formation energies haven't been checked against measurements.", "r²SCAN": {"program": "VASP, shifted towards our DFT code", "charge": 2, "energy_eV": 3.05}, "HSE06": {"program": "our DFT code", "charge": 2, "energy_eV": 2.91, "by_charge_with_fermi_level_at_valence_band_top_eV": {"+2": -2.44, "0": 5.03, "−1": 9.44, "−2": 13.86, "−4": 24.12}}, "rev-vdW-DF2": {"program": "VASP, shifted towards our DFT code", "charge": 2, "energy_eV": 3.07}, "agreement": {"on_the_sign": "they agree", "spread_eV": 0.16, "spread_as_percent_of_the_mean_size": 5}}, "explaining_quantities": {"about": "These are for the first supercell, and the charges that came out stable, except those whose energy is only an estimate. Each functional relaxes from the last one's structure, and stops once it's predicted to gain under 8 meV more (16 in r²SCAN, after its first step), so distances may be a few hundredths of an Å off its own minimum, or still the last one's. One k-point can split bonds that should be equal, by as much as 6% for a soft centre in a narrow gap, and so a splitting of that size doesn't show a real distortion. A guest's move off its site may be false too. Orbitals are Kohn–Sham ones at the supercell's one k-point, which misses the band edges, and count from that functional's own valence-band top with no correction for the cell's charge, so they aren't transition levels. The nearest atoms needn't all be bonded.", "host_band_edges_on_r²SCAN's_structure_with_the_mean_potentials_aligned": {"r²SCAN": {"valence_band_top_eV": 0.0, "conduction_band_bottom_eV": 4.67}, "HSE06": {"valence_band_top_eV": -0.62, "conduction_band_bottom_eV": 4.72}}, "host_static_permittivity_in_r²SCAN_principal_values": [8.4, 8.5, 10.1], "r²SCAN": {"moments_and_shares": "within VASP's atomic spheres", "nearest_atoms_of_the_replaced_atom_Å": {"N": [1.87, 1.87, 1.93, 1.95]}, "by_charge": {"+2": {"no_atom_moved_in_this_functional": true, "nearest_atoms_Å": {"N": [1.67, 1.67, 1.72, 1.73]}, "guest_off_its_site_Å": 0.02, "largest_move_of_a_host_atom_Å": 0.22, "the_cell's_moment_μB": 0, "highest_filled_orbital": {"eV": -0.13, "percent_on_the_guest": 0}, "lowest_empty_orbital": {"eV": 4.66, "percent_on_the_guest": 8}}, "0": {"nearest_atoms_Å": {"N": [1.73, 1.74, 1.85, 2.82]}, "guest_off_its_site_Å": 0.19, "largest_move_of_a_host_atom_Å": 0.7, "the_cell's_moment_μB": 0, "highest_filled_orbital": {"eV": 2.35, "percent_on_the_guest": 31}, "lowest_empty_orbital": {"eV": 4.68, "percent_on_the_guest": 10}}, "-1": {"nearest_atoms_Å": {"N": [1.7, 1.73, 2.73], "Al": [2.65]}, "guest_off_its_site_Å": 0.6, "largest_move_of_a_host_atom_Å": 0.66, "the_cell's_moment_μB": 1, "moment_on_the_guest_μB": 0.29, "highest_filled_orbital": {"eV": 2.54, "percent_on_the_guest": 43}, "lowest_empty_orbital": {"eV": 3.82, "percent_on_the_guest": 44}}, "-2": {"nearest_atoms_Å": {"N": [1.75, 1.78], "Al": [2.44, 2.67]}, "guest_off_its_site_Å": 0.77, "largest_move_of_a_host_atom_Å": 0.65, "the_cell's_moment_μB": 0, "highest_filled_orbital": {"eV": 2.82, "percent_on_the_guest": 42}, "lowest_empty_orbital": {"eV": 4.6, "percent_on_the_guest": 11}}, "-4": {"nearest_atoms_Å": {"N": [1.88, 2.46], "Al": [2.38], "Sc": [2.49]}, "guest_off_its_site_Å": 0.9, "largest_move_of_a_host_atom_Å": 1.11, "the_cell's_moment_μB": 0, "highest_filled_orbital": {"eV": 2.53, "percent_on_the_guest": 35}, "lowest_empty_orbital": {"eV": 5.22, "percent_on_the_guest": 0}}}}, "HSE06": {"moments_and_shares": "Hirshfeld's and Voronoi's, in our DFT code", "nearest_atoms_of_the_replaced_atom_Å": {"N": [1.88, 1.88, 1.93, 1.96]}, "by_charge": {"+2": {"nearest_atoms_Å": {"N": [1.67, 1.67, 1.71, 1.72]}, "guest_off_its_site_Å": 0.02, "largest_move_of_a_host_atom_Å": 0.23, "the_cell's_moment_μB": 0, "highest_filled_orbital": {"eV": -0.15, "percent_on_the_guest": 0}, "lowest_empty_orbital": {"eV": 5.56, "percent_on_the_guest": 6}}, "0": {"nearest_atoms_Å": {"N": [1.72, 1.74, 1.84, 2.81]}, "guest_off_its_site_Å": 0.16, "largest_move_of_a_host_atom_Å": 0.71, "the_cell's_moment_μB": 0, "highest_filled_orbital": {"eV": 2.33, "percent_on_the_guest": 34}, "lowest_empty_orbital": {"eV": 5.55, "percent_on_the_guest": 9}}, "-1": {"nearest_atoms_Å": {"N": [1.7, 1.73, 2.72], "Al": [2.67]}, "guest_off_its_site_Å": 0.59, "largest_move_of_a_host_atom_Å": 0.66, "the_cell's_moment_μB": 1, "moment_on_the_guest_μB": 0.46, "highest_filled_orbital": {"eV": 2.72, "percent_on_the_guest": 42}, "lowest_empty_orbital": {"eV": 4.57, "percent_on_the_guest": 42}}, "-2": {"nearest_atoms_Å": {"N": [1.75, 1.79, 2.68], "Al": [2.47]}, "guest_off_its_site_Å": 0.75, "largest_move_of_a_host_atom_Å": 0.66, "the_cell's_moment_μB": 0, "highest_filled_orbital": {"eV": 2.98, "percent_on_the_guest": 42}, "lowest_empty_orbital": {"eV": 5.49, "percent_on_the_guest": 17}}, "-4": {"nearest_atoms_Å": {"N": [1.88, 2.47], "Al": [2.4], "Sc": [2.5]}, "guest_off_its_site_Å": 0.87, "largest_move_of_a_host_atom_Å": 1.1, "the_cell's_moment_μB": 0, "highest_filled_orbital": {"eV": 2.67, "percent_on_the_guest": 38}, "lowest_empty_orbital": {"eV": 6.07, "percent_on_the_guest": 4}}}}, "DD-RSH-CAM": {"moments_and_shares": "Hirshfeld's and Voronoi's, in our DFT code", "nearest_atoms_of_the_replaced_atom_Å": {"N": [1.87, 1.87, 1.94, 1.96]}, "by_charge": {"+2": {"nearest_atoms_Å": {"N": [1.66, 1.66, 1.71, 1.72]}, "guest_off_its_site_Å": 0.01, "largest_move_of_a_host_atom_Å": 0.24, "the_cell's_moment_μB": 0, "highest_filled_orbital": {"eV": -0.17, "percent_on_the_guest": 0}, "lowest_empty_orbital": {"eV": 6.5, "percent_on_the_guest": 6}}, "0": {"nearest_atoms_Å": {"N": [1.72, 1.73, 1.84, 2.83]}, "guest_off_its_site_Å": 0.16, "largest_move_of_a_host_atom_Å": 0.72, "the_cell's_moment_μB": 0, "highest_filled_orbital": {"eV": 2.44, "percent_on_the_guest": 35}, "lowest_empty_orbital": {"eV": 6.5, "percent_on_the_guest": 9}}, "-1": {"nearest_atoms_Å": {"N": [1.69, 1.71], "Al": [2.67, 2.75]}, "guest_off_its_site_Å": 0.6, "largest_move_of_a_host_atom_Å": 0.68, "the_cell's_moment_μB": 1, "moment_on_the_guest_μB": 0.47, "highest_filled_orbital": {"eV": 2.8, "percent_on_the_guest": 44}, "lowest_empty_orbital": {"eV": 5.49, "percent_on_the_guest": 42}}, "-2": {"nearest_atoms_Å": {"N": [1.74, 1.78], "Al": [2.47, 2.68]}, "guest_off_its_site_Å": 0.75, "largest_move_of_a_host_atom_Å": 0.67, "the_cell's_moment_μB": 0, "highest_filled_orbital": {"eV": 3.17, "percent_on_the_guest": 44}, "lowest_empty_orbital": {"eV": 6.46, "percent_on_the_guest": 17}}, "-4": {"nearest_atoms_Å": {"N": [1.87, 2.48], "Al": [2.4], "Sc": [2.5]}, "guest_off_its_site_Å": 0.87, "largest_move_of_a_host_atom_Å": 1.09, "the_cell's_moment_μB": 0, "highest_filled_orbital": {"eV": 2.83, "percent_on_the_guest": 40}, "lowest_empty_orbital": {"eV": 6.95, "percent_on_the_guest": 4}}}}}, "structure": {"host": {"relaxed_in": "r²SCAN", "relaxed_by": "our DFT code", "cell": {"a": 10.037, "b": 6.322, "c": 7.426, "beta": 132.42}, "sites": [["Sc", "2a", 0, 0, 0], ["Al", "2a", 0.0914, 0, 0.6677], ["Al", "2a", 0.5068, 0, 0.0055], ["Al", "2a", 0.5827, 0, 0.6645], ["Al", "4b", 0.2545, 0.253, 0.5017], ["Al", "4b", 0.3413, 0.2476, 0.1728], ["N", "2a", 0.2063, 0, 1.0004], ["N", "2a", 0.2828, 0, 0.6684], ["N", "2a", 0.7005, 0, 0.0034], ["N", "2a", 0.7621, 0, 0.6476], ["N", "4b", 0.0329, 0.2643, 0.1804], ["N", "4b", 0.4455, 0.2523, 0.5034]], "starting_structure": "an ordered model of a disordered alloy, made by putting other elements into a structure from the Materials Project or the Crystallography Open Database and relaxing it with the learned potential PET-OMat"}, "defect_in_r²SCAN": {"supercell_vectors_Å": [[-5.012, 6.322, 5.48], [5.012, 6.322, -5.48], [-5.026, 6.322, -5.484]], "the_16_nearest_atoms_from_the_guest_by_charge_Å": {"+2": [["N", -0.56, 1.33, 0.84], ["N", -0.56, -1.33, 0.84], ["N", 1.72, 0.0, -0.02], ["N", -0.52, 0.0, -1.65], ["N", -3.0, 0.0, -0.04], ["Al", 2.44, 0.0, -1.91], ["Al", -2.53, 1.55, 0.89], ["Al", -2.53, -1.55, 0.88], ["Al", -2.51, 0.0, -1.84], ["Al", 2.49, -1.64, 0.92], ["Al", 2.49, 1.64, 0.92], ["Al", 0.01, 1.54, 2.71], ["Al", 0.01, -1.54, 2.71], ["Sc", -0.05, 3.18, -0.05], ["Sc", -0.05, -3.18, -0.05], ["Al", 0.0, -1.64, -2.75]], "0": [["N", -0.66, 1.33, 0.88], ["N", -0.58, -1.41, 0.84], ["N", -0.52, -0.06, -1.77], ["N", 2.82, -0.09, -0.08], ["N", -2.96, -0.06, -0.09], ["Sc", 0.13, 3.02, -0.06], ["Al", 0.14, 1.48, 2.64], ["Al", -2.55, 1.5, 0.85], ["Al", 0.16, -1.59, 2.64], ["Al", -2.5, -1.61, 0.84], ["Al", -2.45, -0.06, -1.88], ["Sc", 0.12, -3.15, -0.07], ["Al", 0.15, 1.53, -2.78], ["Al", 0.15, -1.65, -2.78], ["Al", 2.8, 1.51, 0.84], ["Al", 2.75, -0.07, -1.93]], "-1": [["N", -0.84, -1.36, 0.59], ["N", -0.7, 1.51, 0.47], ["Al", 0.05, -1.41, 2.25], ["N", 2.65, 0.2, -0.64], ["Al", 0.06, 1.68, 2.21], ["N", -0.62, 0.16, -2.72], ["Sc", -0.03, -2.88, -0.58], ["Al", 2.64, -1.39, 0.34], ["Al", -2.69, -1.41, 0.36], ["N", -0.6, 0.15, 3.04], ["Al", -2.6, 1.66, 0.34], ["N", -3.03, 0.14, -0.65], ["Al", 2.69, 1.75, 0.35], ["Sc", -0.02, 3.18, -0.59], ["N", 1.97, -1.42, 2.16], ["N", 1.97, 1.72, 2.14]], "-2": [["N", -1.0, 1.32, 0.56], ["N", -0.74, -1.6, 0.28], ["Al", -0.01, 1.23, 2.11], ["Al", -0.01, -1.75, 2.02], ["N", 2.55, -0.38, -0.79], ["Sc", -0.12, 2.66, -0.73], ["Al", 2.51, 1.21, 0.21], ["N", -0.7, -0.29, 2.96], ["Al", -2.8, 1.28, 0.23], ["N", -0.73, -0.32, -2.99], ["N", 1.93, 1.3, 2.07], ["Al", -2.63, -1.78, 0.19], ["N", -3.12, -0.26, -0.8], ["Al", 2.61, -1.91, 0.22], ["N", 1.9, -1.86, 2.02], ["Sc", -0.1, -3.3, -0.72]], "-4": [["N", -0.28, 0.85, 1.66], ["Al", -1.94, -0.5, -1.27], ["N", -0.35, -0.58, -2.36], ["Sc", 0.32, 2.43, 0.44], ["Al", 0.37, 1.12, -2.22], ["Al", -2.14, 0.91, 1.48], ["N", -2.77, -0.62, 0.6], ["N", -0.39, -2.31, 1.83], ["N", 2.89, -0.55, 0.57], ["N", -0.29, 2.74, -1.48], ["Al", 2.83, -0.53, -1.29], ["Al", 0.38, -2.22, -2.35], ["Al", -2.16, -2.12, 1.54], ["N", 2.32, 1.08, -2.23], ["Al", 2.99, 1.03, 1.5], ["Al", 0.41, 0.95, 3.34]]}}}, "notes": {"on all the methods": ["Charges from +2 to −4 were calculated, in a supercell of 64 atoms whose images lie 9.8 Å apart. There, at one mean-value k-point, away from Γ, VASP relaxed 201 defect structures with PBEsol, and then, with r²SCAN, the best at each charge that the defect held. A relaxation stops, often at its first step in the second functional, once it is predicted to gain under 4 meV more in the first or 8 meV in the second (16 after its first step), and that gain is counted. One that runs out of steps may have up to 50 meV left. The size correction (after Kumagai and Oba) uses a static permittivity of 8.4 to 10.1 by axis. Of the structures in PBEsol, 76 began from random distortions on the reported site, at charges of +2, +1, 0, −1, −2, −3 and −4. Where PBEsol left other forms near the best there, the lowest few were relaxed in r²SCAN too. Last, 15 in PBEsol began from the best structure of a nearby charge. That stage found no clearly lower state that is counted. Since the first supercell's size can decide between close structures, seven more of them, at charges of −2, −3 and −4, were relaxed in r²SCAN in a larger one too. For the charge −4 such a structure lies 0.17 eV (3% of HSE06's gap) below the earlier choice there, and 0.28 eV above it in the first supercell. It takes that one's place in both cells. A structure that was replaced didn't go on to the hybrids, in which it could be the lower. Each of three sites of Al had its own search through the charges. The numbers here are for the site Al2, on which the defect costs least in r²SCAN, to within 0.05 eV, at a charge of 0. Of the five sites that Al has, only three were calculated.", "That near the conduction-band bottom, and at so high a charge, (−2/−4) may not lie in the gap at all, given the error of the correction for the cell's size.", "The levels on the other sites are only for information, and are from r²SCAN's energies in the first supercell, counted from HSE06's valence-band top. On Al4 it costs 0.31 eV less in mid-gap, and has (+2/+1) at 3.92 eV; (+1/0) at 4.04 eV; (0/−2) at 4.55 eV; (−2/−4) at 4.96 eV. On Al1 it costs 0.19 eV more in mid-gap, and has (+2/0) at 3.80 eV; (0/−2) at 4.61 eV; (−2/−3) at 4.96 eV; (−3/−4) at 5.09 eV.", "Only the nearest neighbours are listed, so longer bonds may be left out.", "An element's sites are numbered in the order in which the structure lists them.", "Every value leaves out spin–orbit coupling, which in r²SCAN hardly changes the host's gap.", "The host was relaxed with its symmetry kept. On a coarser k-mesh that both codes took, VASP's gap with the supercell's PAW files differs from our DFT code's in HSE06 by −0.011 eV (−0.2%), and in DD-RSH-CAM by −0.051 eV (−0.8%). The conduction-band bottom is set by our DFT code's gap, so depths below it from VASP's cells would change by as much against VASP's own.", "DD-RSH-CAM's share of exact exchange comes from the electronic permittivity in r²SCAN, and wasn't made self-consistent. Fitted to the screening in the random-phase approximation on r²SCAN's bands, its inverse range is 1.42 Å⁻¹.", "The search can still miss a lower structure. In 91 settled defects of a random sample, twelve further random starting structures at each charge that they held lowered the least energy at some Fermi level by over 0.1 eV in 11, in r²SCAN's first supercell. The median of those falls was 0.4 eV (17% of the gap), and the largest 1.9 eV. Counting unstable charges too, 27 of 424 states fell by over 0.1 eV. This record's values include no such further random structures.", "To scale any error here, 0.1 eV is 1.9% of this crystal's gap in HSE06. The tests and other runs of ours that the methods' notes cite mostly used earlier builds of the programs."], "on r²SCAN": ["Aligned by the mean electrostatic potential, HSE06's valence-band top lies 0.62 eV below r²SCAN's, and its conduction-band bottom 0.05 eV above r²SCAN's, whose gap is 4.67 eV with the supercell's settings. Unless it is said below, a deep level stays put while those edges move, so its depth changes by that edge's shift.", "With r²SCAN, VASP also relaxed the states that are stable or nearly so in a larger supercell, of 128 atoms whose images lie 11.9 Å apart, and corrected them likewise. That changed their energies by −0.02 eV at +2, +0.10 eV at +1, +0.11 eV at 0, +0.19 eV at −1, +0.29 eV at −2, +0.45 eV at −3 and +0.30 eV at −4. The results include those changes, while the structures and the relaxation that follows a capture are the first cell's. Any other charge takes the change of the nearest one that was repeated, or of that one's earlier structure where the larger cell chose another. Counting from the valence-band top, and with the structures that the larger cell chose, the first cell alone gave (+2/0) at 3.70 eV; (0/−1) at 4.27 eV; (−1/−2) at 4.43 eV; (−2/−3) at 5.15 eV; (−3/−4) at 5.31 eV. A still larger cell might move (−1/−2) by up to as much again, either way.", "The level (+2/0) takes more than one electron at once (negative U), and there the charge +1 lies 0.51 eV higher. The level (−2/−4) takes more than one electron at once, but there the charge −3 lies 0.08 eV higher, so near that a negative U isn't shown.", "At a charge of +2, it has 4 N at 1.67 to 1.73 Å, where Al had 4 N at 1.87 to 1.95 Å. At a charge of 0, it has 3 N at 1.73 to 1.85 Å, where Al had 4 N at 1.87 to 1.95 Å (of which 1 N is now 2.82 Å away), and one N atom has moved 0.7 Å away from the defect's site. At a charge of −1, with one unpaired electron and 51% of the atoms' spin on one P, it has 2 N at 1.70 to 1.73 Å, where Al had 4 N at 1.87 to 1.95 Å (of which 2 N are now 2.73 to 2.80 Å away), and lies 0.6 Å off the site. At a charge of −2, it has 2 N at 1.75 to 1.78 Å, where Al had 4 N at 1.87 to 1.95 Å (of which 2 N are now 2.69 to 3.09 Å away), and lies 0.8 Å off the site. At a charge of −4, it has 1 N at 1.88 Å, where Al had 4 N at 1.87 to 1.95 Å (of which 3 N are now 2.46 to 3.00 Å away), and lies 0.9 Å off the site, and one N atom has moved 1.1 Å away from the defect's site.", "These energies put the crystal 84 meV per atom above its competing phases of other formulas, so it is taken as level with them, which narrows the chemical potentials' range or fixes them.", "At a charge of −1 the defect can capture a hole from the valence-band top, which frees 4.34 eV. The atoms then move, by 4.4 amu^½ Å in mass-weighted distance, and give 1.35 eV to phonons, so the emission peaks at 2.99 eV. Of that relaxation, 0.22 eV is the correction for the cell's size, mostly for the ions' polarisation beyond it. The motion and its forces are only those within the cell. By the forces that set off that motion, the phonons' mean energy is 52 meV, and so the Huang–Rhys factor is 26. That makes the band 0.62 eV wide at half its height in the cold, and 0.71 eV at 300 K. The two states' parabolas cross 1.7 eV up, which is the classical barrier to capture without light. Any error in HSE06's gap passes into these energies. Stiff modes rule the phonons' mean energy, so the Huang–Rhys factor is a lower bound. The hole is taken from its band's edge, though by this method it first traps itself in this crystal, by 0.40 eV, which would lower the zero-phonon line by as much. In our tests of an earlier version of this method in GaN, emission peaks were 0.15 to 0.9 eV too low, or 4 to 26% of its gap.", "N₂ is taken as no richer than at 1000 K and 1 bar, and all else is at 0 K. With the Fermi level less than 2.17 eV above the valence-band top its energy is below zero, so it would form until it had pushed the Fermi level back. No growth is in equilibrium with so unstable a crystal. ", "The size correction reaches 2.9 eV in the first supercell, so the energy at a charge of −3 and −4 is less sure. The charge −1 is stable by only 0.10 eV, which is within this method's error, so it may not be stable at all. HSE06 often makes so wide a gap too narrow, by a few tenths of an eV or, in the widest, by over 2 eV, so levels may lie further from one edge or both than is given, and one just inside the true gap may be missed. The edges' error also passes into the formation energies of charged states, and of those with a shallow or localised carrier.", "The chemical potentials rest on energies at 0 K in r²SCAN, by our DFT code, of the elements, the host and any competing phases, each relaxed within its symmetry and searched for lower magnetic states in small cells. Those phases were picked from lists of known and predicted crystals by earlier calculations and learned potentials' estimates, so one may have been missed. Unmeasured cells that seem to be only the host with a little of the guest weren't counted.", "The potentials depend on a compound of which our lists have no measured structure. If it isn't really so stable, the defect would usually cost less."], "on HSE06": ["Our DFT code then relaxed the perfect cell and seven of the defect's structures in HSE06, on the same lattice. The perfect cell's atoms moved by up to 0.01 Å, which gained 0.01 eV, and the defect's structures were given the same moves beforehand. The valence-band top and the gap of 5.35 eV are HSE06's by our DFT code for the crystal's own cell, whose atoms were relaxed likewise, but on a k-mesh and with its symmetry kept. That hardly changed the gap.", "At each structure's end our DFT code searched for a lower electronic state, with the net spin free. The atoms were held in that search, so it can miss a state that is lower only once they have moved. For the states that count it found none more than 0.03 eV lower.", "With r²SCAN, VASP also relaxed the states that are stable or nearly so in a larger supercell, of 128 atoms whose images lie 11.9 Å apart, and corrected them likewise. That changed their energies by −0.02 eV at +2, +0.10 eV at +1, +0.11 eV at 0, +0.19 eV at −1, +0.29 eV at −2, +0.45 eV at −3 and +0.30 eV at −4. HSE06 wasn't run in that cell, and its energies at those charges are given the same changes. A still larger cell might move a level by up to as much again, either way. Any other charge takes the change of the nearest one that was repeated, or of that one's earlier structure where the larger cell chose another.", "As the Fermi level rises through the gap, the defect's charge goes from +2 to 0, then −1, then −2, then −4. (+2/0) lies 3.73 eV above the valence-band top and 1.61 eV below the conduction-band bottom. It takes more than one electron at once (negative U), and there the charge +1 lies 0.67 eV higher. (0/−1) lies 4.41 eV above the valence-band top and 0.94 eV below the conduction-band bottom. (−1/−2) lies 4.42 eV above the valence-band top and 0.93 eV below the conduction-band bottom. (−2/−4) lies 5.13 eV above the valence-band top and 0.21 eV below the conduction-band bottom. It takes more than one electron at once (negative U), and there the charge −3 lies 0.22 eV higher.", "Counting from the valence-band top, the study from r²SCAN's energies, in the same gap, has (+2/0) at 3.76 eV; (0/−1) at 4.34 eV; (−1/−2) at 4.53 eV; (−2/−4) at 5.23 eV.", "At a charge of +2, it has 4 N at 1.67 to 1.72 Å, where Al had 4 N at 1.88 to 1.95 Å. At a charge of 0, it has 3 N at 1.72 to 1.84 Å, where Al had 4 N at 1.88 to 1.95 Å (of which 1 N is now 2.81 Å away), and one N atom has moved 0.7 Å away from the defect's site. At a charge of −1, with one unpaired electron and 46% of the atoms' spin on one P, it has 2 N at 1.71 Å, where Al had 4 N at 1.88 to 1.95 Å (of which 2 N are now 2.72 to 2.80 Å away), and lies 0.6 Å off the site. At a charge of −2, it has 2 N at 1.75 to 1.79 Å, where Al had 4 N at 1.88 to 1.95 Å (of which 2 N are now 2.68 to 3.08 Å away), and lies 0.7 Å off the site. At a charge of −4, it has 1 N at 1.88 Å, where Al had 4 N at 1.88 to 1.95 Å (of which 3 N are now 2.47 to 2.99 Å away), and lies 0.9 Å off the site, and one N atom has moved 1.1 Å away from the defect's site.", "The defect's own relaxation in HSE06 gained 0.01 eV at +2, 0.01 eV at +1, 0.02 eV at 0, 0.01 eV at −1, 0.01 eV at −2, 0.01 eV at −3 and 0.01 eV at −4.", "At a charge of −1 the defect can capture a hole from the valence-band top, which frees 4.41 eV. The atoms then move, by 4.4 amu^½ Å in mass-weighted distance, and give 1.54 eV to phonons, so the emission peaks at 2.87 eV. Of that relaxation, 0.23 eV is the correction for the cell's size, mostly for the ions' polarisation beyond it. The motion and its forces are only those within the cell. By the forces that set off that motion, the phonons' mean energy is 52 meV, and so the Huang–Rhys factor is 30. That makes the band 0.67 eV wide at half its height in the cold, and 0.76 eV at 300 K. The two states' parabolas cross 1.3 eV up, which is the classical barrier to capture without light. Any error in HSE06's gap passes into these energies. Stiff modes rule the phonons' mean energy, so the Huang–Rhys factor is a lower bound. This hybrid's light, as it's calculated here, wasn't checked against measurement.", "The charge −1 is stable by only 0.01 eV, which is within this method's error, so it may not be stable at all. HSE06 often makes so wide a gap too narrow, by a few tenths of an eV or, in the widest, by over 2 eV, so levels may lie further from one edge or both than is given, and one just inside the true gap may be missed."], "on DD-RSH-CAM": ["Our DFT code then relaxed the perfect cell and seven of the defect's structures in DD-RSH-CAM, on the same lattice. The perfect cell's atoms moved by up to 0.01 Å, which gained 0.01 eV, and the defect's structures were given the same moves beforehand. The valence-band top and the gap of 6.00 eV are DD-RSH-CAM's by our DFT code for the crystal's own cell, whose atoms were relaxed likewise, but on a k-mesh and with its symmetry kept. That hardly changed the gap. DD-RSH-CAM's share of exact exchange falls from 100% at short range to 22% at long range, which is the inverse of the crystal's electronic permittivity, and is half way between at 0.3 Å.", "At each structure's end our DFT code searched for a lower electronic state, with the net spin free. The atoms were held in that search, so it can miss a state that is lower only once they have moved. For the states that count it found none more than 0.03 eV lower.", "With r²SCAN, VASP also relaxed the states that are stable or nearly so in a larger supercell, of 128 atoms whose images lie 11.9 Å apart, and corrected them likewise. That changed their energies by −0.02 eV at +2, +0.10 eV at +1, +0.11 eV at 0, +0.19 eV at −1, +0.29 eV at −2, +0.45 eV at −3 and +0.30 eV at −4. DD-RSH-CAM wasn't run in that cell, and its energies at those charges are given the same changes. A still larger cell might move a level by up to as much again, either way. Any other charge takes the change of the nearest one that was repeated, or of that one's earlier structure where the larger cell chose another.", "As the Fermi level rises through the gap, the defect's charge goes from +2 to 0, then −1, then −2, then −4. (+2/0) lies 4.28 eV above the valence-band top and 1.72 eV below the conduction-band bottom. It takes more than one electron at once (negative U), and there the charge +1 lies 0.66 eV higher. (0/−1) lies 4.88 eV above the valence-band top and 1.12 eV below the conduction-band bottom. (−1/−2) lies 5.00 eV above the valence-band top and 1.00 eV below the conduction-band bottom. (−2/−4) lies 5.71 eV above the valence-band top and 0.30 eV below the conduction-band bottom. It takes more than one electron at once (negative U), and there the charge −3 lies 0.16 eV higher.", "Counting from the valence-band top, the study from r²SCAN's energies, in HSE06's gap of 5.3 eV, has (+2/0) at 3.76 eV; (0/−1) at 4.34 eV; (−1/−2) at 4.53 eV; (−2/−4) at 5.23 eV. That puts (+2/0) 1.58 eV, (0/−1) 1.01 eV, (−1/−2) 0.81 eV and (−2/−4) 0.11 eV below HSE06's conduction-band bottom.", "At a charge of +2, it has 4 N at 1.66 to 1.72 Å, where Al had 4 N at 1.87 to 1.96 Å. At a charge of 0, it has 3 N at 1.72 to 1.84 Å, where Al had 4 N at 1.87 to 1.96 Å (of which 1 N is now 2.83 Å away), and one N atom has moved 0.7 Å away from the defect's site. At a charge of −1, with one unpaired electron and 47% of the atoms' spin on one P, it has 2 N at 1.70 Å, where Al had 4 N at 1.87 to 1.96 Å (of which 2 N are now 2.76 to 2.86 Å away), and lies 0.6 Å off the site. At a charge of −2, it has 2 N at 1.74 to 1.78 Å, where Al had 4 N at 1.87 to 1.96 Å (of which 2 N are now 2.71 to 3.12 Å away), and lies 0.7 Å off the site. At a charge of −4, it has 1 N at 1.87 Å, where Al had 4 N at 1.87 to 1.96 Å (of which 3 N are now 2.48 to 3.01 Å away), and lies 0.9 Å off the site, and one N atom has moved 1.1 Å away from the defect's site.", "The defect's own relaxation in DD-RSH-CAM gained 0.02 eV at +2, 0.01 eV at +1, 0.02 eV at 0, 0.03 eV at −1, 0.02 eV at −2, 0.03 eV at −3 and 0.02 eV at −4.", "At a charge of −1 the defect can capture a hole from the valence-band top, which frees 4.88 eV. The atoms then move, by 4.5 amu^½ Å in mass-weighted distance, and give 1.57 eV to phonons, so the emission peaks at 3.31 eV. Of that relaxation, 0.23 eV is the correction for the cell's size, mostly for the ions' polarisation beyond it. The motion and its forces are only those within the cell. By the forces that set off that motion, the phonons' mean energy is 54 meV, and so the Huang–Rhys factor is 29. That makes the band 0.68 eV wide at half its height in the cold, and 0.78 eV at 300 K. The two states' parabolas cross 1.7 eV up, which is the classical barrier to capture without light. Any error in DD-RSH-CAM's gap passes into these energies. Stiff modes rule the phonons' mean energy, so the Huang–Rhys factor is a lower bound. This hybrid's light, as it's calculated here, wasn't checked against measurement.", "The charge −1 is stable by only 0.06 eV, which is within this method's error, so it may not be stable at all."]}, "run_times": ["HSE06 single point, with a search for lower states, in our DFT code, 2 runs (64 atoms): 84 to 113 s each on 8 vCPUs (AMD EPYC, Intel Xeon).", "HSE06 relaxation, with a search for lower states, in our DFT code, 9 runs (64 atoms): 65 to 379 s each on 8 vCPUs (AMD EPYC, Intel Xeon).", "HSE06 band edges of the host in our DFT code (16 atoms): 15 s on 16 vCPUs (AMD EPYC).", "HSE06 relaxation of the host's own cell in our DFT code (16 atoms): 73 s on 8 vCPUs (Intel Xeon).", "HSE06 band edges of the host in our DFT code (16 atoms): 43 s on 8 vCPUs (AMD EPYC).", "DD-RSH-CAM single point, with a search for lower states, in our DFT code, 2 runs (64 atoms): 198 to 231 s each on 8 vCPUs (AMD EPYC, Intel Xeon).", "DD-RSH-CAM relaxation, with a search for lower states, in our DFT code, 9 runs (64 atoms): 95 to 1,083 s each on 8 vCPUs (AMD EPYC, Intel Xeon).", "DD-RSH-CAM band edges of the host in our DFT code (16 atoms): 23 s on 16 vCPUs (AMD EPYC).", "DD-RSH-CAM relaxation of the host's own cell in our DFT code (16 atoms): 127 s on 8 vCPUs (Intel Xeon).", "DD-RSH-CAM band edges of the host in our DFT code (16 atoms): 192 s on 8 vCPUs (Intel Xeon).", "HSE06 single point of a reference in our DFT code, 2 runs (1 to 4 atoms): 12 to 54 s each on 8 vCPUs (AMD EPYC, Intel Xeon).", "r²SCAN single point, with a search for lower states, in our DFT code, 6 runs (64 atoms): 20 to 103 s each on 8 vCPUs (AMD EPYC, Intel Xeon).", "r²SCAN single point of a reference in our DFT code, 2 runs (1 to 4 atoms): 3 to 4 s each on 8 vCPUs (AMD EPYC).", "G₀W₀ of the host in our DFT code (16 atoms): 19 s on 16 vCPUs (AMD EPYC).", "G₀W₀ of a doped supercell in our DFT code, 4 runs (64 atoms): 63 to 162 s each on 16 vCPUs (Intel Xeon)."]}